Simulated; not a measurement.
{"formula": "C6H9BBr3P", "space_group": "P2_1/c", "property": "Bader charges", "method": {"name": "r²SCAN+rVV10, with Bader's analysis of the density", "program": "our DFT code", "known_error": "In our tests on over 100 crystals, our DFT code's and VASP's mean charges of an element differed by 0.01 e in the median, and by about 0.3 e at most, in perchlorates, where our DFT code's match a calculation with all the electrons."}, "notes": ["Sites are numbered by element in the order of the structure's list, and are given only where an element's atoms differ by 0.05 e or more.", "A Bader charge is not an oxidation state: in a salt it's usually smaller, and in an alloy it also counts how the atoms share the space.", "Our own script averages the atoms' charges, and gives any maximum of the density on a bond between two like atoms of a non-metal or metalloid to those atoms.", "The remaining notes are on the crystal's structure and ground state.", "In a crystal of molecules, the gap in r²SCAN+rVV10 was typically 35 to 45% narrower than by G₀W₀ in our tests."], "values": {"mean_charges_e": {"C": -0.4, "H": 0.09, "B": 1.38, "P": 1.92, "Br": -0.57}, "charges_of_unlike_sites_e": {"C1": -0.04, "C2": -0.75, "C3": -0.75, "C4": -0.04, "C5": -0.76, "C6": -0.05}, "mean_basin_volumes_Å3": {"C": 14.0, "H": 6.5, "B": 4.6, "P": 9.1, "Br": 38.2}}, "structure": {"cell": {"a": 6.698, "b": 11.14, "c": 15.69, "beta": 111.39}, "sites": [["C", "4e", 0.0079, 0.2144, 0.1278], ["C", "4e", 0.0362, 0.2284, 0.5587], ["C", "4e", 0.3855, 0.1083, 0.0725], ["C", "4e", 0.4492, 0.0735, 0.6568], ["C", "4e", 0.4557, 0.1335, 0.5846], ["C", "4e", 0.456, 0.5961, 0.3467], ["H", "4e", 0.0781, 0.6627, 0.9826], ["H", "4e", 0.1216, 0.1489, 0.1694], ["H", "4e", 0.1311, 0.7322, 0.3545], ["H", "4e", 0.3189, 0.0314, 0.0286], ["H", "4e", 0.3288, 0.0922, 0.686], ["H", "4e", 0.3873, 0.5084, 0.3236], ["H", "4e", 0.3897, 0.6717, 0.3017], ["H", "4e", 0.4241, 0.614, 0.945], ["H", "4e", 0.435, 0.5034, 0.8118], ["B", "4e", 0.1932, 0.2394, 0.3978], ["P", "4e", 0.2681, 0.2493, 0.5296], ["Br", "4e", 0.0176, 0.6285, 0.66], ["Br", "4e", 0.0616, 0.0758, 0.3596], ["Br", "4e", 0.4683, 0.2409, 0.8741]], "relaxed_in": "r²SCAN+rVV10", "starting_structure": "a measured one from the Crystallography Open Database"}, "ground_state": {"method": "r²SCAN+rVV10", "program": "our DFT code", "energy_above_hull_meV_per_atom": 176, "magnetic_order": "none"}, "run_times": {"this_property": ["Our DFT code, r²SCAN+rVV10 single point with Bader charges (80 atoms, 40 k-points): 42 s on 16 vCPUs (AMD EPYC)."]}}